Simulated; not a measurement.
{"formula": "CrTiGeO6", "space_group": "P4_2nm", "property": "band gap and magnetic moments under pressure", "method": {"name": "r²SCAN+U (U = 1 eV on Cr and 1.4 eV on Ti), from cells of slightly less and more volume with the shape and atoms relaxed, at 0 K", "program": "dft", "known_error": "In our tests of r²SCAN on nine mostly stiff crystals without moments, the gap's dE/d ln V was on average 1.0 eV from the measured one and its dE/dP 7 meV per GPa, though a soft crystal's error per GPa can be many times that, and those tests say nothing of a magnet's slopes."}, "notes": ["The remaining notes are on the crystal's structure and ground state.", "r²SCAN+U can choose the wrong magnetic order, or give one to a crystal that really has none."], "caution": "Some of these results are doubtful; see the notes after them.", "values": {"gap_slope_with_pressure_meV_per_GPa": 13.0, "gap_slope_with_log_volume_eV": -3.2, "least_direct_gap_slope_with_log_volume_eV": -3.42, "log_moment_slope_with_log_volume": 0.59, "hydrostatic_bulk_modulus_GPa": 246}, "structure": {"cell": {"a": 4.471, "c": 8.789}, "sites": [["Cr", "2a", 0, 0, 0], ["Ti", "2a", 0, 0, 0.3283], ["Ge", "2a", 0, 0, 0.6669], ["O", "4c", 0.1911, 0.1911, 0.8318], ["O", "4c", 0.199, 0.199, 0.5049], ["O", "4c", 0.2011, 0.2011, 0.1658]], "relaxed_in": "r²SCAN+U (U = 1 eV on Cr and 1.4 eV on Ti)", "starting_structure": "a calculated one from the Alexandria database"}, "ground_state": {"method": "r²SCAN+U", "program": "dft", "energy_above_hull_meV_per_atom": 49, "band_gap_eV": 0.66, "magnetic_order": "antiferromagnetic"}, "notes_on_the_results": {"notes": ["With 2% less and more volume (steps of 0.02 in ln V), and the shape and atoms relaxed, in the same magnetic order, the pressure changes by +5.17 and −4.67 GPa, which is a bulk modulus of 246 GPa. Each 1% of volume changes a by 0.39% and c by 0.23%.", "The r²SCAN+U gap changes by +65 meV when squeezed and by −63 meV when stretched, so dE/d ln V is −3.20 eV and dE/dP is 13.0 meV per GPa.", "The least direct gap changes by +70 meV when squeezed and by −67 meV when stretched, so its dE/d ln V is −3.42 eV and its dE/dP is 13.9 meV per GPa.", "The integral of the spin density's size, which is 0.27 μB per atom, changes by −1.13% when squeezed and by +1.23% when stretched, so d ln m/d ln V is 0.59.", "Its elastic constants didn't settle whether the structure is mechanically stable, and these results are for it with its symmetry kept.", "The remaining notes are on the crystal's structure and ground state.", "In our tests on oxides of tetravalent or pentavalent Cr, so narrow a gap in r²SCAN with a U was typically a quarter of HSE06's. So it may be several times too narrow, though the only one that we could set against measurement was too wide."]}, "run_times": {"this_property": ["r²SCAN+U relaxation in a fixed cell, 5 runs (36 atoms, 147 k-points, spin-polarised): from 24 s (1 step) to 1.8 min (5 steps) on 16 vCPUs, summing to 5.7 min.", "r²SCAN+U single point with band energies, 3 runs (36 atoms, 147 k-points, bands at 33 k-points, spin-polarised): 43 to 53 s each on 16 vCPUs (Intel Xeon), summing to 2.5 min.", "Together these used 2.2 vCPU-hours."]}}